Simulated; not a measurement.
{"formula": "PaCu4Ag", "space_group": "F-43m", "property": "refractive index and optical absorption", "method": {"name": "r²SCAN with spin–orbit coupling, by independent particles, with the shift that would give HSE06's gap without the coupling, and without excitons, local fields or phonons", "program": "dft", "known_error": "In our tests it missed 15 measured gaps of compounds of Tl, Pb or Bi by 0.4 eV on average, mostly too low, and eight refractive indices were 4% too high."}, "notes": ["Each transition is smeared by 0.1 eV, which limits how well an onset is placed.", "The remaining notes are on the crystal's structure and ground state.", "Few compounds of Pa have been made, so a missing competing phase is likelier than usual.", "The ground state's two gaps alone don't show whether spin–orbit coupling has inverted the bands.", "In an intermetallic compound, boride, carbide or silicide of a transition metal, the gap in r²SCAN can be too wide as well as too narrow.", "With spin–orbit coupling a gap in r²SCAN is usually too narrow, unless the bands are inverted, so it needn't be nearer the real one than the gap without."], "caution": "Some of these results are doubtful; see the notes after them.", "structure": {"cell": {"a": 7.1}, "sites": [["Pa", "4a", 0, 0, 0], ["Cu", "16e", 0.6236, 0.6236, 0.6236], ["Ag", "4c", 0.25, 0.25, 0.25]], "relaxed_in": "r²SCAN", "starting_structure": "a calculated one from the Open Quantum Materials Database"}, "values": {"refractive_index_at_long_wavelengths": 6.08, "electronic_permittivity": 36.9, "refractive_index_at_589_nm": 4.07, "abbe_number": null, "onset_of_direct_absorption_at_1_per_μm_eV": 0.61, "onset_above_band_gap_eV": 0.25, "onset_of_direct_absorption_at_10_per_μm_eV": 0.81, "direct_absorption_at_589_nm_per_μm": 75, "efficiency_of_an_ideal_solar_cell_0.5_μm_thick_by_direct_absorption_percent": 7.2}, "ground_state": {"method": "r²SCAN", "program": "dft", "energy_above_hull_meV_per_atom": 0, "magnetic_order": "none"}, "notes_on_the_results": {"notes": ["Every transition is moved up by 0.31 eV, which without the coupling would make the least direct gap 0.80 eV, as in HSE06. The coupling narrows r²SCAN's least direct gap by 0.20 eV, to 0.29 eV, which the shift makes 0.60 eV. It narrows r²SCAN's band gap by 0.24 eV, and the same change turns the 0.60 eV in HSE06 into 0.36 eV.", "Up to 8 eV, the mean ε₂, smoothed by 0.1 eV, has a peak of 38 at 1.7 eV.", "Light of 589 nm lies above the direct gap, so the index there is the real part of a complex one, which we haven't tested and which can change fast with the wavelength. The index doesn't rise from 656 nm to 486, where it is 4.74 and 3.72, so it has no Abbe number.", "Sunlight (AM1.5G) offers 67.4 mA/cm² above the band gap of 0.36 eV, of which a film 500 nm thick on a mirror, with no reflection at its front, absorbs 61.8 by direct transitions. With only the radiative loss of a perfect absorber with that gap, a film's efficiency would be 7.2%. That is as uncertain as the absorption near the edge.", "Without the coupling, by the same functional and shift, absorption would reach 1 per μm at 0.80 eV, which is 0.20 eV above its band gap of 0.60 eV; at 589 nm the absorption would be 63 per μm and the index 4.56; a film's efficiency would be 16.4%.", "The shift exceeds the unshifted direct gap with the coupling, so the strength of the absorption near the edge is uncertain. r²SCAN misplaces the f levels of Pa, so the transitions from or to them are unreliable.", "HSE06's own gap with the coupling is 0.48 eV, where this spectrum takes 0.36."]}, "run_times": {"this_property": ["r²SCAN single point (6 atoms, 5×5×5 k-mesh): 8 s on 4 vCPUs (Intel Xeon).", "HSE06 single point with band energies (6 atoms, 6×6×6 k-mesh, bands at 2 k-points): 44 s on 16 vCPUs (Intel Xeon).", "r²SCAN+SOC single point with band energies (6 atoms, 6×6×6 k-mesh, with a search for the band edges over many further k-points): 9 s on 16 vCPUs (Intel Xeon).", "r²SCAN+SOC ground state and band symmetries (6 atoms, 6×6×6 k-mesh): 20 s on 16 vCPUs (Intel Xeon).", "r²SCAN+SOC single point with independent-particle optics (6 atoms, 7×7×7 k-mesh, 35×35×35 k-mesh for the optics, 64 empty bands): 27 min on 16 vCPUs (Intel Xeon).", "r²SCAN single point with independent-particle optics (6 atoms, 7×7×7 k-mesh, 35×35×35 k-mesh for the optics, 86 bands): 63 s on 16 vCPUs (Intel Xeon).", "r²SCAN single point with independent-particle optics (6 atoms, 7×7×7 k-mesh, 86 bands, k·p interpolation between the k-points): 27 s on 4 vCPUs (Intel Xeon).", "Together these used 7.8 vCPU-hours."]}}